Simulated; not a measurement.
{"formula": "EuPt4Ag", "space_group": "F-43m", "property": "magnetic ground state among collinear orders", "method": {"name": "r²SCAN", "program": "dft", "known_error": "On compounds whose moments are Eu's in our tests, it told rightly whether a magnet has a net moment or is an antiferromagnet in 40 of 65, gave a net moment to 25 of the 51 antiferromagnets, and gave moments to all 6 that have no magnetic order. Its competing phases and elements may have used any of our builds. Put on one zero, their energies agreed within 0.13 meV per atom in nine of ten, but about one magnetic run in fifty ended in another state."}, "notes": ["The moments are spins alone, and a site's is that within a sphere whose radius is about 0.4 of its atom's shortest bond.", "The values with spin–orbit coupling rest on a further run, with no atom moved and the spins started along c. All the others leave it out.", "The polarisation is averaged over about 0.1 eV.", "Eu's filled 4f levels lie too high, and can add states of one spin at the Fermi level, so the polarisation may be far too large.", "r²SCAN puts Eu's filled 4f levels too high, which narrows the gap of a compound of divalent Eu or closes it, and its volume can be 5% too small. It also binds trivalent Eu too weakly, by about 0.6 eV for each Eu atom beyond its usual error, in our test against measurement.", "r²SCAN can choose the wrong magnetic order in a metal."], "caution": "Some of these results are doubtful; see the notes after them.", "structure": {"cell": {"a": 7.585}, "sites": [["Eu", "4a", 0, 0, 0], ["Pt", "16e", 0.6247, 0.6247, 0.6247], ["Ag", "4c", 0.25, 0.25, 0.25]], "relaxed_in": "r²SCAN", "starting_structure": "a calculated one from the Alexandria database"}, "values": {"magnetic_order": "ferromagnetic", "kind_of_order_is_decided_in_this_method": false, "net_moment_μB_per_formula_unit": 6.83, "magnetisation_T": 0.73, "site_moments_μB": {"Eu": 6.64, "Ag": 0.03}, "spin_polarisation_at_fermi_level_percent": 40, "with_spin_orbit": {"sizes_of_spin_moments_μB": {"Eu": 6.59}, "net_spin_moment_μB_per_formula_unit": 6.78}, "without_it_on_the_same_k_points": {"sizes_of_spin_moments_μB": {"Eu": 6.64}, "net_spin_moment_μB_per_formula_unit": 6.86}, "list_of_orders": [{"order": "spins opposed in half of the Eu–Eu pairs at 5.36 Å", "energy_meV_per_magnetic_atom": -0.5}, {"order": "parallel spins", "energy_meV_per_magnetic_atom": 0}, {"order": "spins opposed in 2/3 of the Eu–Eu pairs at 5.36 Å", "energy_meV_per_magnetic_atom": 2.0}]}, "ground_state": {"method": "r²SCAN", "program": "dft", "energy_above_hull_meV_per_atom": 0}, "notes_on_the_results": {"notes": ["By their coarse meshes of k-points, the list's energies can be several meV off.", "The magnetic order is undecided, since the lowest states are too close to rank with confidence. One of them has opposed spins and no net moment, and the values are for another.", "This is the lowest state found from three collinear starts. The list's distances and energies, per Eu, are from rougher runs with fewer k-points, on the structure relaxed from parallel spins. With the full k-points, and relaxed only where that promised a gain, the best other state lies 1.3 meV per Eu higher."]}}